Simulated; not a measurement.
{"formula": "Fe5Ga3Si2", "space_group": "Cmcm", "property": "electric field gradients and quadrupole couplings", "method": {"name": "r²SCAN", "program": "dft", "known_error": "In our tests on 74 crystals, none a known magnet or with a U, 83 quadrupole couplings lay typically 10% from the measured ones, but small ones can be far off, and in four salts with nearly degenerate d orbitals Fe's Mössbauer splittings were mostly 1.6 to 3 times too large."}, "notes": ["The gradients are for atoms at rest. Vzz is the tensor's principal value of largest size. A coupling is the size of eQVzz/h, for the isotope's tabulated quadrupole moment Q (Stone, IAEA, INDC(NDS)-0833, 2021). A site's number counts its element's sites in the structure's order.", "The gradients are those of the magnetic state, whose order, uneven filling of the orbitals or slight distortion can give a site a gradient or an asymmetry that the structure's symmetry forbids. Where it makes a site's atoms differ, the largest is given. An NQR line leaves out the hyperfine field of that order, which would split it.", "The remaining notes are on the crystal's structure and ground state.", "r²SCAN puts the magnetic metals Cr, Fe and Co too low in energy beside many of their compounds, so one that has been made can seem unstable, most of all where that element is among its competing phases.", "r²SCAN can give a metal moments that are too large, or that the real one lacks, and can choose the wrong order."], "caution": "Some of these results are doubtful; see the notes after them.", "structure": {"cell": {"a": 3.947, "b": 11.733, "c": 11.377}, "sites": [["Fe", "4c", 0, 0.3409, 0.25], ["Fe", "8f", 0, 0.1536, 0.1419], ["Fe", "8f", 0, 0.4695, 0.6425], ["Ga", "4a", 0, 0, 0], ["Ga", "8f", 0, 0.3299, 0.0232], ["Si", "4c", 0, 0.7215, 0.25], ["Si", "4c", 0, 0.9591, 0.25]], "relaxed_in": "r²SCAN", "starting_structure": "a guess, made by putting other elements into a known structure and scaling its cell"}, "values": {"sites": {"Fe1": {"Vzz_1e21_V_per_m2": -6.75, "asymmetry": 0.22}, "Fe2": {"Vzz_1e21_V_per_m2": -2.34, "asymmetry": 0.87}, "Fe3": {"Vzz_1e21_V_per_m2": 3.43, "asymmetry": 0.31}, "Ga1": {"Vzz_1e21_V_per_m2": 12.9, "asymmetry": 0.54, "Vzz_axis": "at 84° to its shortest bond (to Fe)", "isotope": "69Ga", "quadrupole_coupling_size_MHz": 53.4, "highest_NQR_line_MHz": 28.0}, "Ga2": {"Vzz_1e21_V_per_m2": -7.86, "asymmetry": 0.53, "Vzz_axis": "towards a neighbouring Fe", "isotope": "69Ga", "quadrupole_coupling_size_MHz": 32.5, "highest_NQR_line_MHz": 17.0}, "Si1": {"Vzz_1e21_V_per_m2": -4.98, "asymmetry": 0.61}, "Si2": {"Vzz_1e21_V_per_m2": -4.98, "asymmetry": 0.61}}}, "ground_state": {"method": "r²SCAN", "program": "dft", "energy_above_hull_meV_per_atom": 54, "magnetic_order": "antiferromagnetic"}, "notes_on_the_results": {"notes": ["By Löwdin's projections, Ga1's p orbital along the axis of Vzz holds 0.61 electrons, and the two across it 0.88 each on average; Ga2's p orbital along the axis of Vzz holds 0.91 electrons, and the two across it 0.73 each on average. These counts move charge from anions to cations, so they compare only between sites with like neighbours, and to about 0.03 electron. In our tests such counts followed large changes of a gradient, but not always those of about 10%.", "At Fe1, Fe2, Fe3, Si1 and Si2, a coarser mesh of k-points may change the gradient by up to a quarter, or by 0.04 × 10²¹ V/m² where it is small.", "Where the asymmetry is near 1, Vzz's sign and axis say little."]}, "run_times": {"this_property": ["r²SCAN single point with electric field gradients, 2 runs (20 atoms, spin-polarised): 2.0 min (324 k-points) and 4.4 min (768 k-points) on 16 vCPUs (AMD EPYC).", "r²SCAN single point (20 atoms, 324 k-points, spin-polarised): 2.4 min on 16 vCPUs (AMD EPYC).", "Together these used 2.4 vCPU-hours."]}}